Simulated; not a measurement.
{"formula": "SrPd4Au2", "space_group": "I4/mmm", "property": "orbital make-up of the electronic states", "method": {"name": "r²SCAN, with Löwdin's projections of the states", "program": "our DFT code", "known_error": "In our tests on 61 crystals, our DFT code and VASP agreed within 0.05 eV on a centre and 1 point on a share nine times in ten, but another choice of orbitals often changes a share by 10 to 60% of itself, and typically moves a centre by 0.1 eV, or by 0.3 for an early metal's d and 0.7 for a metal's p."}, "notes": ["Our DFT code projects the states on free atoms' orbitals, made orthogonal by Löwdin's method, and our own script averages over energy, so counts and shares are approximate.", "A shell's centre is the mean energy of the middle 80% of its filled states, over all its element's atoms, and its marks are the means around their 10% and 90% points. Its count includes its share of the bonds, so a formally empty shell has one too.", "Energies are from the Fermi level, and states are counted down to −12 eV. A shell may have gaps between its marks, so its centre is a mean and needn't be a level. Weight in a distant band can pull a mark far out, and the centre too.", "Densities of states are of both spins, and are converged to about 5%, except beside narrow peaks and in dips. Those at the Fermi level are averaged over about 0.1 eV, so beside a steep edge they take in its tail.", "The rest of the states lies in shells that aren't named, such as most elements' outer s, or in no orbital, as between the atoms. Most metals' empty p shells aren't projected on, so their neighbours' counts and shares take in part of that weight.", "The empty d shell of Sr is projected on for the shares, and not for the counts.", "The d shell of Sr is wide enough to take in part of the neighbours' states, so its weight at the Fermi level can be too high.", "These states are calculated without spin–orbit coupling, which would split Au 5d."], "structure": {"cell": {"a": 6.884, "c": 5.414}, "sites": [["Sr", "2a", 0, 0, 0], ["Pd", "8h", 0.3018, 0.3018, 0], ["Au", "4d", 0, 0.5, 0.25]], "relaxed_in": "r²SCAN", "starting_structure": "a calculated one from the Alexandria database"}, "values": {"filled_shells": {"Pd 4d": {"electrons_per_atom": 9.5, "centre_eV": -2.03, "lower_mark_eV": -4.0, "upper_mark_eV": -0.6}, "Au 5d": {"electrons_per_atom": 9.7, "centre_eV": -4.18, "lower_mark_eV": -5.6, "upper_mark_eV": -1.6}}, "states_at_the_fermi_level_per_eV_per_atom": 0.32, "mean_states_per_eV_per_atom_in_ranges_from_the_fermi_level": {"−1.5 to 0 eV": 1.57, "−0.3 to 0 eV": 0.42, "0 to 0.3 eV": 0.29, "0 to 1.5 eV": 0.29}, "shares_at_the_fermi_level_percent": {"Pd 4d": 49, "Au 5d": 9, "Sr 4d": 8, "the rest": 34}, "states_at_the_fermi_level_per_eV_per_atom_of_its_element": {"Sr 4d": 0.19, "Pd 4d": 0.27, "Au 5d": 0.097}}, "ground_state": {"method": "r²SCAN", "program": "our DFT code", "energy_above_hull_meV_per_atom": 77, "magnetic_order": "none"}, "notes_on_the_results": {"notes": ["Within 1.5 eV of the Fermi level the density of states, per eV and atom and averaged over about 0.1 eV, is highest (2.26) at −0.45 eV. Within 1.5 eV of the Fermi level it is lowest (0.27) at +1.15 eV."]}, "run_times": {"this_property": ["Our DFT code, r²SCAN single point with density of states, 2 runs (7 atoms, 8×8×8 k-mesh, 16×16×16 k-mesh for the density of states): 11 to 37 s each on 16 vCPUs.", "Of these, the runs added for the analysis of the shells (methods run: r²SCAN) used 2.9 vCPU-minutes.", "Of these, the runs added for the analysis of the Fermi level (methods run: r²SCAN) used 9.9 vCPU-minutes.", "A calculation may also rest on runs that weren't added for it."]}}